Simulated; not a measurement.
{"material": "amorphous Ti₅₁Nb₃₂Ta₁₇ oxide", "nominal_atomic_percent": {"Nb": 9.86, "O": 69.18, "Ta": 5.24, "Ti": 15.72}, "how_its_cells_were_made": "The learned potential PET-MAD-S 1.6 cooled 6 melts of about 101 atoms (starting temperature 3200 to 3700 K) at 71 to 81 K/ps, with its pressure corrected to DFT's, to 45% of their starting temperature, and then to 300 K in a few ps. VASP, in r²SCAN+rVV10 without spin, then relaxed each glass's atoms and volume at 0 K. Springs kept the hot anions from pairing. So fast a quench leaves more disorder than a real glass has, and the composition may really crystallise or unmix.", "cell": "Number 5 of 6. One cell's values scatter about the glass's.", "atoms_in_the_cell": {"Nb": 11, "O": 72, "Ta": 5, "Ti": 16}, "structure": {"method": "A learned potential's quench, last relaxed in r²SCAN+rVV10 by our DFT code.", "cubic_cell_side_angstrom": 10.849, "positions_angstrom": {"Nb": [[4.9, 2.7, 0.15], [9.99, 9.77, 3.13], [4.35, 0.35, 5.03], [7.11, 2.54, 4.3], [9.88, 5.98, 2.31], [4.61, 8.7, 0.57], [5.38, 3.81, 6.8], [1.43, 8.83, 5.3], [2.3, 2.64, 2.84], [4.8, 7.03, 6.91], [10.4, 8.33, 9.94]], "O": [[1.88, 7.16, 4.08], [4.58, 5.3, 5.73], [2.0, 5.02, 5.69], [3.55, 3.4, 7.16], [5.51, 9.51, 2.34], [9.18, 2.99, 4.19], [4.86, 4.48, 1.01], [0.92, 6.81, 9.53], [6.59, 8.01, 6.98], [1.69, 7.71, 6.81], [3.17, 8.18, 10.29], [4.09, 8.64, 7.79], [1.08, 0.74, 10.46], [7.3, 0.02, 0.57], [5.61, 9.58, 5.01], [9.99, 10.26, 9.31], [5.24, 1.48, 1.55], [6.15, 5.65, 7.56], [6.45, 3.9, 3.16], [3.56, 6.22, 8.11], [0.89, 4.68, 8.22], [0.77, 3.82, 10.76], [8.49, 9.6, 6.49], [3.1, 9.9, 4.65], [10.51, 8.75, 5.02], [8.11, 1.44, 5.82], [0.84, 6.2, 1.82], [2.88, 2.33, 1.08], [7.83, 5.99, 1.81], [0.53, 2.23, 2.59], [6.41, 10.78, 7.56], [9.63, 4.14, 1.77], [9.39, 7.65, 8.49], [3.45, 7.95, 2.13], [3.48, 3.21, 9.77], [7.34, 4.05, 5.64], [9.85, 0.03, 1.62], [9.11, 4.37, 9.19], [10.28, 3.62, 6.44], [9.88, 5.61, 4.1], [1.23, 2.28, 5.46], [1.12, 9.41, 3.13], [8.78, 6.04, 6.55], [5.9, 7.28, 1.01], [6.75, 7.56, 4.15], [1.15, 9.16, 8.97], [5.45, 2.47, 5.52], [6.76, 3.2, 10.81], [6.56, 3.17, 8.16], [7.88, 1.67, 2.62], [0.83, 8.78, 0.63], [6.03, 0.88, 3.96], [2.87, 10.8, 8.99], [1.41, 2.08, 8.33], [8.09, 9.86, 3.66], [1.36, 10.32, 6.63], [7.29, 6.55, 9.71], [9.72, 6.5, 0.07], [4.05, 7.56, 5.22], [5.51, 9.39, 9.93], [8.73, 8.83, 0.05], [8.21, 1.17, 9.06], [10.16, 0.94, 7.19], [4.77, 6.17, 3.25], [2.72, 4.39, 3.26], [5.14, 1.24, 9.66], [3.38, 1.59, 3.88], [9.24, 2.08, 0.23], [4.06, 0.55, 6.8], [3.49, 10.31, 0.84], [9.7, 7.94, 2.53], [10.32, 0.44, 4.31]], "Ta": [[7.76, 6.82, 7.85], [1.64, 3.57, 6.81], [10.76, 5.11, 9.74], [4.8, 10.63, 8.54], [0.79, 0.19, 8.23]], "Ti": [[6.47, 0.33, 2.17], [9.57, 2.37, 2.05], [1.9, 2.48, 10.19], [9.13, 4.58, 5.46], [5.1, 8.1, 3.66], [2.43, 7.6, 8.5], [7.76, 7.25, 0.41], [8.92, 0.25, 10.73], [7.36, 9.06, 5.12], [7.87, 2.95, 9.45], [8.19, 0.35, 7.26], [2.1, 10.01, 10.64], [5.94, 5.36, 2.13], [10.2, 1.8, 5.45], [3.14, 5.77, 4.47], [1.65, 7.84, 2.27]]}}, "density": {"method": "The volume that VASP's r²SCAN+rVV10 gave after the learned potential's quench.", "known_error": "It was 4% from the measured density (root mean square) in 45 oxide glasses and dense films.", "g_per_cm3": 5.0}, "thermal_conductivity": {"method": "Calculated by the harmonic theory of Allen and Feldman, in r²SCAN+rVV10 without spin, by our plane-wave PAW DFT code. That relaxed the cell's atoms again at its volume, to 0.003 eV/Å, and found its force constants by perturbation theory, at 500 eV and Γ. They were interpolated to 4×4×4 wavevectors, with the long-ranged forces of the Born charges. A mode's diffusivity sums its couplings to the others by the heat flux, and we gave that sum's delta function a Gaussian's standard deviation of 1.1 meV, which is four spacings of the lower half of the modes. The modes have Bose–Einstein statistics, and the structure is frozen at every temperature. Anharmonicity, the long free paths of sound waves, any electrons' heat and a film's interfaces are left out.", "known_error": "It usually reads low, and it failed its check on films. For about 55 bulk oxide glasses at room temperature, it gave a median 0.8 of the measured value, and 0.65 to 1.1 for eight in ten. About a quarter of those were measured as diffusivities, which we multiplied by our own heat capacities. For 19 oxide and nitride films the median was 0.8 too, but that range was 0.5 to 1.6, and it predicted the changes between one laboratory's films no better than assuming none. In–Zn and In–Ga–Zn oxides read 0.45 to 0.75, and no oxide of Hf or Zr could be checked. Other temperatures are nearly unchecked, and the cold values can be much lower still, as Si₃N₄'s was at 100 K.", "cautions": ["Some of these results are doubtful; see the notes after them."], "at_300_k_w_per_m_k": 1.02, "along_x_y_and_z_at_300_k_w_per_m_k": [1.0, 0.971, 1.07], "by_temperature_w_per_m_k": {"100 K": 0.496, "150 K": 0.696, "200 K": 0.839, "250 K": 0.941, "300 K": 1.02, "400 K": 1.11, "500 K": 1.16, "600 K": 1.2}, "notes_on_the_results": {"cautions": ["In this cell, some interpolated modes away from Γ are imaginary, and are left out.", "In this cell, halving or doubling the Gaussian changes the value at 100 K by 17%."]}}, "dielectric_response": {"method": "Perturbation theory in r²SCAN+rVV10 by our DFT code, on a shifted 2×2×2 mesh, with the ions' part from the harmonic modes at Γ. One soft mode can dominate that part in a cell.", "known_error": "These weren't themselves checked against measurements. In 356 oxide cells both constants were a median 2% above those of a method in VASP, whose static constant erred by about 25% against measured oxides. That one was 1.6 to 1.8 times too high for five of nine films with much La or Zr, and only 0.4 to 0.6 of the four highest measured constants, those of Nb₂O₅, SrTa₂O₆, LaLuO₃ and a bismuth borate.", "electronic_dielectric_constant": 5.31, "static_dielectric_constant": 34.5, "mean_born_charges_e": {"Nb": 6.62, "O": -2.68, "Ta": 6.76, "Ti": 5.38}}, "run_times": ["r²SCAN+rVV10 relaxation, perturbation theory with a field and Allen–Feldman sums in our DFT code (104 atoms): 559 s on 16 vCPUs (AMD EPYC)."]}